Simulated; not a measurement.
{"formula": "Mg(HSeO3)2", "space_group": "P2_1/c", "property": "Seebeck coefficient against doping and temperature", "of": {"carriers": "holes"}, "method": {"name": "Boltzmann equation at a constant relaxation time, on r²SCAN's bands with spin–orbit coupling", "program": "The DFT code and BoltzTraP2 26.3.1", "known_error": "In our only tests with gaps over 1 eV in r²SCAN, on three oxides and TiCoSb, whose gaps reach 2.2 eV, it fell short of all 14 measured coefficients, typically by a third. Our checks add no k-points between the lines that a note describes, so a value can occasionally be off by several times what they show, above all where many bands cross near an edge, as in a supercell."}, "notes": ["Each mass is that of one parabolic band with as many holes and the same conductivity or Seebeck coefficient.", "The values without an axis are for grains of all orientations side by side. In so low a symmetry the axes are the conductivity's principal ones, which are found anew at each doping and temperature.", "While one sign of carrier conducts, the coefficient depends on how the relaxation time changes with energy, and not on its length. The second set of values has scattering in proportion to the density of states, which in doped crystals missed measurements by more, nearly always falling short, and sometimes had the wrong sign.", "Doping only moves the Fermi level in the static crystal's bands, which is crude at 10²¹ per cm³. Phonon drag and polarons are left out, and whether the crystal can be so doped or so heated isn't calculated.", "The remaining notes are on the crystal's structure and ground state.", "The gap in r²SCAN is typically 20 to 30% too narrow, by our tests."], "caution": "Some of these results are doubtful; see the notes after them.", "values": {"net_doping_per_cm3": [1e+18, 1e+19, 1e+20, 1e+21], "seebeck_coefficient_microvolt_per_K": {"300 K": [783, 584, 386, 186], "600 K": [814, 616, 417, 215], "900 K": [835, 637, 438, 238]}, "seebeck_coefficient_with_scattering_by_density_of_states_microvolt_per_K": {"300 K": [763, 564, 366, 172], "600 K": [813, 615, 416, 217], "900 K": [845, 647, 448, 250]}, "seebeck_coefficient_by_axis_microvolt_per_K": {"best conducting": {"300 K": [790, 592, 394, 193], "600 K": [817, 619, 420, 218], "900 K": [832, 634, 435, 234]}, "second": {"300 K": [766, 568, 369, 169], "600 K": [801, 603, 404, 202], "900 K": [829, 631, 432, 233]}, "third": {"300 K": [789, 591, 393, 195], "600 K": [829, 631, 432, 232], "900 K": [863, 664, 466, 267]}}, "conductivity_over_relaxation_time_1e18_per_ohm_m_s": {"300 K": [0.0034, 0.034, 0.33, 3.1], "600 K": [0.0022, 0.022, 0.22, 2.1], "900 K": [0.0016, 0.016, 0.16, 1.5]}, "conductivity_over_relaxation_time_by_axis_1e18_per_ohm_m_s": {"best conducting": {"300 K": [0.0059, 0.059, 0.59, 5.6], "600 K": [0.0041, 0.041, 0.41, 3.8], "900 K": [0.003, 0.03, 0.3, 2.8]}, "second": {"300 K": [0.0032, 0.032, 0.31, 2.8], "600 K": [0.0018, 0.018, 0.18, 1.7], "900 K": [0.0013, 0.013, 0.13, 1.2]}, "third": {"300 K": [0.0011, 0.011, 0.1, 1.0], "600 K": [0.00076, 0.0076, 0.075, 0.72], "900 K": [0.00061, 0.0061, 0.06, 0.58]}}, "fermi_level_below_the_valence_band_top_eV": {"300 K": [-0.18, -0.12, -0.06, 0.0], "600 K": [-0.41, -0.29, -0.17, -0.05], "900 K": [-0.66, -0.48, -0.3, -0.11]}, "conductivity_mass_in_electron_masses": {"300 K": [8.4, 8.4, 8.4, 8.9], "600 K": [13, 13, 13, 14], "900 K": [17, 17, 18, 19]}, "seebeck_mass_in_electron_masses": {"300 K": [9.4, 9.4, 9.3, 8.5], "600 K": [6.0, 6.0, 5.9, 5.5], "900 K": [4.7, 4.7, 4.7, 4.4]}, "highest_power_factor_over_relaxation_time_1e10_W_per_m_K2_s": {"300 K": 11, "600 K": 9.6, "900 K": 8.5}, "doping_at_that_power_factor_per_cm3": {"300 K": 1e+21, "600 K": 1e+21, "900 K": 1e+21}, "seebeck_coefficient_at_that_power_factor_microvolt_per_K": {"300 K": 190, "600 K": 215, "900 K": 238}, "gap_of_these_bands_eV": 4.88}, "structure": {"cell": {"a": 5.575, "b": 5.26, "c": 10.551, "beta": 120.91}, "sites": [["Mg", "2a", 0, 0, 0], ["H", "4e", 0.2965, 0.0394, 0.5273], ["Se", "4e", 0.3226, 0.6825, 0.3349], ["O", "4e", 0.1747, 0.5751, 0.7203], ["O", "4e", 0.2572, 0.7474, 0.4714], ["O", "4e", 0.314, 0.2166, 0.5675]], "relaxed_in": "r²SCAN", "starting_structure": "a measured one from the Crystallography Open Database"}, "ground_state": {"method": "r²SCAN", "program": "dft", "energy_above_hull_meV_per_atom": 0, "magnetic_order": "none"}, "notes_on_the_results": {"notes": ["The holes are so heavy that they may hop rather than move in bands, which the calculation assumes.", "The bands have a gap of 4.88 eV, against a gap of 4.89 eV without spin–orbit coupling.", "Within 0.3 eV of their top, the valence bands have maxima at the zone-boundary point k = (0.5, 0.5, 0) (one valley, shared by 2 bands) and at the zone-boundary point k = (0.5, 0, 0) (one valley, 0.26 eV lower). Here k is in the reciprocal axes of the conventional cell. Valleys with a barrier of under 15 meV between them count as one. Where two bands cross, the interpolation can make the crossing look like a valley.", "The sums count the calculated bands' states within 1.2 eV of the band edges, with BoltzTraP2's limit on the Fermi function's argument (fd._FD_XMAX) set to 60. For the second set, our script finds the mean squared velocity at each energy in bins of 0.005 meV, on up to eight randomly shifted k-meshes.", "BoltzTraP2 interpolated the bands from 411 k-points that symmetry leaves distinct, and misses further points near the edges by about 1 meV. The crystal's lattice planes lie up to 9.1 Å apart, so each k-point near a band edge was put on a line of 12 across the zone, at right angles to those planes. As a check, the sums were repeated with lines of half as many, and with a Fourier series that is smoother from one line to the next, each time with other random shifts. That changes the given tables of Seebeck coefficients and conductivities by 2% or less, with a coefficient's size taken as at least 86 μV/K and at most 500.", "The highest power factor is sought among the dopings of 10¹⁷ to 10²¹ per cm³ that give the coefficient the carriers' own sign, and leave the Fermi level within 0.5 eV of the gap. At 600 and 900 K it is still rising at one of those limits."]}, "run_times": {"this_property": ["r²SCAN+SOC single point with band energies, 2 runs (22 atoms, 36 k-points): 50 s (bands at 48 k-points) and 55 s (bands at 98 k-points) on 16 vCPUs (Intel Xeon).", "r²SCAN+SOC single point with band energies, 2 runs (22 atoms, 36 k-points): 36 s (bands at 156 k-points) and 1.9 min (bands at 155 k-points) on 16 vCPUs (Intel Xeon).", "BoltzTraP2, band interpolation and Boltzmann transport, 3 runs (22 atoms, 17 bands): from 15 s to 24 s (both of those: 411 irreducible k-points) on 4 vCPUs (AMD EPYC), summing to 57 s.", "BoltzTraP2, band interpolation and search for valleys (22 atoms, 17 bands, 106 irreducible k-points): 1 s on 4 vCPUs (AMD EPYC).", "Together these used 72 vCPU-minutes."]}}